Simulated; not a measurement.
{"formula": "Na4Sn3S8", "space_group": "C2/c", "property": "electric field gradients and quadrupole couplings", "method": {"name": "r²SCAN", "program": "dft", "known_error": "In our tests on 74 crystals, 83 quadrupole couplings of various elements lay typically 10% from the measured ones, and within 25% four times in five, though small ones can be far off."}, "notes": ["The gradients are for atoms at rest. Vzz is the tensor's principal value of largest size. A coupling is the size of eQVzz/h, for the isotope's tabulated quadrupole moment Q (Stone, IAEA, INDC(NDS)-0833, 2021). A site's number counts its element's sites in the structure's order.", "Spin–orbit coupling is left out, which can move the gradients at and beside Sn. In our tests it moved some heavy elements' by next to nothing, and Bi's in Bi₂Se₃ by over half.", "The remaining notes are on the crystal's structure and ground state.", "The gap in r²SCAN is typically 20 to 30% too narrow, by our tests."], "caution": "Some of these results are doubtful; see the notes after them.", "values": {"sites": {"Na1": {"Vzz_1e21_V_per_m2": 1.19, "asymmetry": 0.17, "Vzz_axis": "at 84° to its shortest bond (to S)", "isotope": "23Na", "quadrupole_coupling_size_MHz": 2.99, "highest_NQR_line_MHz": 1.5}, "Na2": {"Vzz_1e21_V_per_m2": 0.96, "asymmetry": 0.69, "Vzz_axis": "at 90° to its shortest bond (to S)", "isotope": "23Na", "quadrupole_coupling_size_MHz": 2.42, "highest_NQR_line_MHz": 1.3}, "Sn1": {"Vzz_1e21_V_per_m2": -14.9, "asymmetry": 0.86}, "Sn2": {"Vzz_1e21_V_per_m2": -5.39, "asymmetry": 0.78}, "S1": {"Vzz_1e21_V_per_m2": -13.3, "asymmetry": 0.75, "isotope": "33S", "quadrupole_coupling_size_MHz": 22.3, "highest_NQR_line_MHz": 12.2}, "S2": {"Vzz_1e21_V_per_m2": 12.1, "asymmetry": 1.0, "isotope": "33S", "quadrupole_coupling_size_MHz": 20.3, "highest_NQR_line_MHz": 11.7}, "S3": {"Vzz_1e21_V_per_m2": 16.6, "asymmetry": 0.17, "isotope": "33S", "quadrupole_coupling_size_MHz": 27.9, "highest_NQR_line_MHz": 14.0}, "S4": {"Vzz_1e21_V_per_m2": 11.2, "asymmetry": 0.82, "isotope": "33S", "quadrupole_coupling_size_MHz": 18.8, "highest_NQR_line_MHz": 10.4}}}, "structure": {"cell": {"a": 11.438, "b": 7.233, "c": 17.814, "beta": 95.24}, "sites": [["Na", "8f", 0.1436, 0.1217, 0.1624], ["Na", "8f", 0.22, 0.1511, 0.3714], ["Sn", "4e", 0, 0.5885, 0.25], ["Sn", "8f", 0.1018, 0.332, 0.9679], ["S", "8f", 0.0261, 0.1737, 0.8503], ["S", "8f", 0.0165, 0.3488, 0.4266], ["S", "8f", 0.1805, 0.4292, 0.2524], ["S", "8f", 0.2044, 0.0267, 0.0164]], "relaxed_in": "r²SCAN", "starting_structure": "a calculated one from the Materials Project"}, "ground_state": {"method": "r²SCAN", "program": "dft", "energy_above_hull_meV_per_atom": 28, "magnetic_order": "none"}, "notes_on_the_results": {"notes": ["Where the asymmetry is near 1, Vzz's sign and axis say little."]}, "run_times": {"this_property": ["r²SCAN single point with electric field gradients (30 atoms, 64 k-points): 17 s on 16 vCPUs (AMD EPYC)."]}}